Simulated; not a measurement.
{"formula": "Nd2Mo2O7", "space_group": "I4_1/a", "property": "Bader charges", "method": {"name": "r²SCAN+U (U = 2.7 eV on Mo), with Bader's analysis of the density", "program": "our DFT code", "known_error": "In our tests on ten compounds of lanthanides with 4f in the core, our DFT code's charge on the lanthanide was 0.03 to 0.08 e higher than VASP's, and no other element's differed by more."}, "notes": ["Sites are numbered by element in the order of the structure's list, and are given only where an element's atoms differ by 0.05 e or more.", "A Bader charge is not an oxidation state: in a salt it's usually smaller, and in an alloy it also counts how the atoms share the space.", "Our own script averages the atoms' charges, and gives any maximum of the density on a bond between two like atoms of a non-metal or metalloid to those atoms.", "The remaining notes are on the crystal's structure and ground state.", "Nd is calculated as trivalent, with its 4f electrons held in the core, so their moment and levels are left out. Its PAW file is pslibrary's, regenerated with an added f projector that was set by agreement with VASP.", "The gap in r²SCAN+U may be too narrow, but a U on Mo or W can also open a gap in a crystal that is really a metal.", "r²SCAN+U can choose the wrong magnetic order, or give one to a crystal that really has none.", "With a U, an order of the d orbitals can distort a crystal far more than it really does."], "values": {"mean_charges_e": {"Nd": 2.23, "Mo": 2.37, "O": -1.32}, "charges_of_unlike_sites_e": {"O1": -1.42, "O2": -1.3, "O3": -1.3}, "mean_basin_volumes_Å3": {"Nd": 16.0, "Mo": 11.0, "O": 13.1}}, "structure": {"origin_choice": 2, "cell": {"a": 7.445, "c": 10.508}, "sites": [["Nd", "8c", 0, 0, 0], ["Mo", "8d", 0, 0, 0.5], ["O", "4a", 0, 0.25, 0.125], ["O", "8e", 0, 0.25, 0.4189], ["O", "16f", 0.2063, 0.0412, 0.6318]], "relaxed_in": "r²SCAN+U (U = 2.7 eV on Mo)", "starting_structure": "a calculated one from the Materials Project"}, "ground_state": {"method": "r²SCAN+U", "program": "our DFT code", "energy_above_hull_meV_per_atom": 0, "magnetic_order_without_4f_moments": "ferromagnetic"}, "notes_on_the_results": {"notes": ["The remaining notes are on the crystal's structure and ground state.", "The crystal's relaxation began in space group Fd-3m with 22 atoms in the primitive cell, and didn't keep that symmetry.", "The gap depends on the magnetic order: on the k-points of the final runs in r²SCAN+U, an order with opposed spins at +15.4 meV per Mo has a gap about 0.3 eV wider than the given order's."]}, "run_times": {"this_property": ["Our DFT code, r²SCAN+U single point with Bader charges (22 atoms, 128 k-points, spin-polarised): 25 s on 16 vCPUs (AMD EPYC)."]}}